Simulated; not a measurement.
{"formula": "ReB4", "space_group": "P6_3/mmc", "property": "the elastic constants, and the bulk, shear and Young's moduli", "method": {"name": "small strains, starting from the crystal as relaxed in revPBE+D3", "program": "our DFT code", "run_in": "revPBE+D3", "as_run": ["Our DFT code strained the relaxed crystal, in revPBE+D3."], "in_general": "The cell is strained slightly along each independent direction, its atoms are relaxed, and the elastic constants are read from the stresses, in the ground state's own method and magnetic order. The moduli are Hill's means for a dense polycrystal at 0 K. They say how a perfect crystal gives at first, and nothing of when it yields or breaks. Our DFT code, VASP or ABINIT gives the forces and stresses, and our own scripts fit the constants to them. Outside our DFT code they also relax the atoms, and they correct VASP's stress for its cutoff."}, "notes": ["Our DFT code strained the relaxed crystal, in revPBE+D3."], "values": {"bulk_modulus_in_GPa": 331, "shear_modulus_in_GPa": 244, "Young's_modulus_in_GPa": 588}, "structure": {"cell": {"a": 2.896, "c": 10.762}, "sites": [["Re", "2c", "1/3", "2/3", 0.25], ["B", "4f", "1/3", "2/3", 0.0419], ["B", "4f", "1/3", "2/3", 0.6149]], "relaxed_in": "revPBE+D3", "starting_structure": "a guess, made by putting its elements into the structure of WB4 from the Open Quantum Materials Database"}, "notes_on_the_results": {"notes": ["Elastic constants in GPa (atoms relaxed under strains of about 2%, x along a and y in the plane of a and b): C₁₁ = 613, C₁₂ = 136, C₁₃ = 122, C₃₃ = 1072, C₄₄ = 195.", "A polycrystal, by Hill's mean: bulk modulus 331 GPa, shear modulus 244 GPa, Young's modulus 588 GPa, Poisson's ratio 0.20."]}, "run_times": {"this_calculation": ["Our DFT code, revPBE+D3 relaxation in a fixed cell for the elastic constants, 4 runs (10 atoms, 3,703 k-points): from 5 s (4 steps) to 23 s (6 steps) on 16 vCPUs (AMD EPYC), summing to 56 s."]}}